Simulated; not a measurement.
{"formula": "AgSb4", "space_group": "P2_1/c", "property": "relaxed structure and formation energy", "method": {"name": "r²SCAN+rVV10", "program": "dft"}, "notes": ["A learned potential took the relaxation's first steps, and DFT finished it. No distortion of lower symmetry was looked for, except any that an order of spins or orbitals brings, so the crystal may be unstable against one.", "The values with spin–orbit coupling rest on a further run, with no atom moved. All the others leave it out.", "The hull is built from a list of measured and predicted phases of these elements, in the same method. Most of those were relaxed by a learned potential and then loosely by DFT, which in a few left the potential's cell as it was.", "In our tests the cohesive energies of 22 transition metals missed by 0.4 eV per atom on average, and a compound carries its elements' errors in proportion.", "The states at the Fermi level are averaged over about 0.1 eV.", "A label such as Sb1 counts that element's sites, in the structure's order.", "The formation energy is relative to fcc Ag and rhombohedral Sb.", "Our list of phases has no other structure of this formula, so none was compared."], "values": {"formation_energy_eV_per_atom": 0.095, "energy_above_hull_meV_per_atom": 95, "cohesive_energy_eV_per_atom": 2.77, "band_gap_eV": 0.0, "states_at_fermi_level_per_eV_per_atom": 0.33, "unenhanced_sommerfeld_coefficient_mJ_per_K2_per_mol_of_atoms": 0.77, "density_g_per_cm3": 6.73, "volume_Å3_per_atom": 29.38, "magnetic_order": "none", "formation_energy_with_spin_orbit_eV_per_atom": 0.095, "band_gap_with_spin_orbit_eV": 0.0, "states_at_fermi_level_with_spin_orbit_per_eV_per_atom": 0.32, "dimensions_of_bonding": 3, "is_polar": false, "nearest_neighbours_Å": {"Ag–Sb": 2.82, "Sb–Sb": 2.85}, "neighbours": {"Ag": "6 Sb (2 at 2.82, 2 at 2.87 and 2 at 3.01 Å) [octahedron, angles 84 to 96°]", "Sb1": "2 Ag at 2.82 and 2.87 Å and 2 Sb at 2.85 and 2.86 Å", "Sb2": "3 Sb (1 at 2.85 and 2 at 2.86 Å) and 1 Ag at 3.01 Å"}, "lowest_mixture_of_other_formulas": [{"formula": "Sb", "share_of_atoms": 0.8}, {"formula": "Ag", "share_of_atoms": 0.2}], "energy_above_that_mixture_meV_per_atom": 95}, "structure": {"cell": {"a": 5.976, "b": 5.999, "c": 8.319, "beta": 99.95}, "sites": [["Ag", "2a", 0, 0, 0], ["Sb", "4e", 0.1979, 0.1916, 0.7478], ["Sb", "4e", 0.3759, 0.6613, 0.0755]], "relaxed_in": "r²SCAN+rVV10", "before_relaxation": {"source": "a calculated one from the Alexandria database", "space_group": "P2_1/c", "cell": {"a": 6.017, "b": 6.071, "c": 8.471, "beta": 99.7}, "sites": [["Ag", "2a", 0, 0, 0], ["Sb", "4e", 0.1954, 0.1935, 0.7481], ["Sb", "4e", 0.3756, 0.6606, 0.0766]]}}, "notes_on_the_results": {"notes": ["No moments survive from a start with parallel spins."], "on_the_method": {"known_error": "On compounds with a large volume per atom in our tests, it missed measured formation enthalpies by 0.06 eV per atom and volumes by 1.7% on average. Its competing phases and elements may have used any of our builds. Put on one zero, their energies agreed within 0.13 meV per atom in nine of ten, but about one magnetic run in fifty ended in another state."}}, "run_times": {"relaxation_and_ground_state": ["The learned potential PET-MAD, first guess at the structure, which DFT may not use (10 atoms): 11 s on 4 vCPUs (AMD EPYC).", "r²SCAN+rVV10 single point, 2 runs (10 atoms): 7 s (120 k-points, light settings) and 10 s (36 k-points, spin-polarised) on 4 vCPUs (AMD EPYC).", "r²SCAN+rVV10 single point, 2 runs (10 atoms): 6 s (120 k-points, spin-polarised, light settings) and 16 s (324 k-points) on 16 vCPUs.", "r²SCAN+rVV10 relaxation (10 atoms, 126 k-points, 7 steps): 29 s on 16 vCPUs (Intel Xeon).", "r²SCAN+rVV10 single point with band energies (10 atoms, 160 k-points, bands at 227 k-points): 23 s on 16 vCPUs (Intel Xeon).", "r²SCAN+rVV10 single point with density of states (10 atoms, 60 k-points, 480-point k-mesh for the density of states): 18 s on 16 vCPUs (Intel Xeon).", "r²SCAN+rVV10+SOC single point with density of states (10 atoms, 60 k-points, 480-point k-mesh for the density of states): 27 s on 16 vCPUs (AMD EPYC).", "Together these used 34 vCPU-minutes."]}}